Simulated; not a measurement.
{"formula": "Nb3SeI4Br3", "space_group": "P3m1", "property": "spin–orbit splittings at the band edges", "method": {"name": "r²SCAN with spin–orbit coupling", "program": "dft", "known_error": "In our tests on 11 semiconductors with no atom heavier than tellurium, r²SCAN's split-off energies were typically 5% under the measured ones (in Carrier and Wei, arXiv:cond-mat/0403409), while its gaps are usually too narrow, and its spin splittings have had only one test against measurement (Sakano et al., arXiv:1205.3005)."}, "notes": ["The bands, and so the gap, were made self-consistent with spin–orbit coupling, with no atom moved.", "Coordinates of k are in the reciprocal axes of the conventional cell."], "caution": "The crystal's structure or ground state is in some doubt; see the notes after the results.", "structure": {"cell": {"a": 7.47, "c": 6.621}, "sites": [["Nb", "3d", 0.1303, 0.8697, 0], ["Se", "1a", 0, 0, 0.2843], ["I", "1b", "1/3", "2/3", 0.7712], ["I", "3d", 0.5025, 0.4975, 0.2369], ["Br", "3d", 0.8353, 0.1647, 0.7474]], "relaxed_in": "r²SCAN+rVV10", "starting_structure": "a calculated one, made by putting other elements into a structure from the Materials Project or the Crystallography Open Database and relaxing it with the learned potential PET-OMat"}, "values": {"r²SCAN_gap_without_the_coupling_eV": 0.87, "r²SCAN_gap_with_the_coupling_eV": 0.83, "valence_top_at": "near k = (0, 0, 0.04)", "conduction_bottom_at": "near k = (0.08, 0, 0)", "valence_spin_splitting_meV": 3, "valence_spin_splitting_coefficient_α_eV_Å": "under 0.05", "conduction_spin_splitting_meV": 7, "conduction_spin_splitting_coefficient_α_eV_Å": "under 0.05"}, "ground_state": {"method": "r²SCAN+rVV10", "program": "dft", "energy_above_hull_meV_per_atom": 0, "magnetic_order": "none"}, "notes_on_the_results": {"notes": ["Without the coupling, neither edge is a threefold level that lies clear of the other bands, so no split-off energy is given.", "Spins at the valence edge: the band's two branches lie 3.4 meV apart. The edge lies 0.040 Å⁻¹ from Γ, where time reversal makes them meet, and under 1 meV higher than the band there. Near Γ they have no splitting that is linear in k, or one with a coefficient under 0.05 eV Å. The fit gives about 0.043, which is too small to be resolved here.", "Spins at the conduction edge: the band's two branches lie 6.9 meV apart. The edge lies 0.081 Å⁻¹ from Γ, where time reversal makes them meet, and under 1 meV lower than the band there. Near Γ they have no splitting that is linear in k, or one with a coefficient under 0.05 eV Å. The fit gives about 0.045, which is too small to be resolved here.", "The remaining notes are on the crystal's structure and ground state.", "At its size, the gap in r²SCAN+rVV10 is typically 20 to 40% too narrow, by our tests, and can be under half the real one."]}, "run_times": {"this_property": ["r²SCAN single point, 2 runs (11 atoms): 13 s (36 k-points) and 22 s (150 k-points) on 4 vCPUs (Intel Xeon).", "r²SCAN single point with band energies (11 atoms, 5×5×5 k-mesh, bands at 79 k-points): 19 s on 16 vCPUs (Intel Xeon).", "r²SCAN single point with band energies (11 atoms, 5×5×5 k-mesh, bands at 19 k-points): 33 s on 4 vCPUs (Intel Xeon).", "r²SCAN+SOC single point with band energies (11 atoms, 4×4×4 k-mesh, with a search for the band edges over many further k-points): 63 s on 16 vCPUs (Intel Xeon).", "Together these used 26 vCPU-minutes."]}}